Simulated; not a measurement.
{"series": "Sb in place of As at the dislocations of GaAs", "what_changes": "the dislocation", "about": "These values are gathered from the members' own records, and the series may have further members that aren't given here. A pair of members is compared in the methods that have both. The methods disagree on it if two put it in opposite orders, each by more than any stated margin, and it's otherwise too close to tell if one is within that margin. Signs are counted likewise. A percentage is null where the mean size is within the margin. Agreement between methods doesn't show that they're right.", "quantities": [{"quantity": "the binding energy at the best place found, with the Fermi level at mid-gap unless a note says otherwise, in eV (positive for attraction)", "methods_and_checks": ["Plane-wave PAW DFT, on periodic arrays of dislocations 1 to 4 nm apart. r²SCAN relaxed the structures, and the other methods are single points. This kind of calculation missed its small check against measurements. In Si, r²SCAN binds neutral O 44% and neutral B 90% more strongly than measured, and neutral Au 53% more weakly, though measurements average over sites. A weaker check of sites, mostly against images of nitride alloys, passed with 9 of 10: in eight cases in GaN, AlN and diamond (four from one experiment) r²SCAN puts the solute on the observed side of the core, as its size alone would, and in GaN it picks the dislocation that gathers more Al, but not the one that gathers more Mg. Binding energies in other hosts, and the charge levels, are unchecked."], "members": [{"member": "30° Shockley partial (As core)", "r²SCAN": 0.24, "HSE06": 0.24, "dielectric-dependent r²SCAN hybrid": 0.24}, {"member": "30° Shockley partial (Ga core)", "r²SCAN": 0.25, "HSE06": 0.24, "dielectric-dependent r²SCAN hybrid": 0.25}, {"member": "90° Shockley partial (As core; double period)", "r²SCAN": 0.35, "HSE06": 0.35, "dielectric-dependent r²SCAN hybrid": 0.35}, {"member": "90° Shockley partial (Ga core; double period)", "r²SCAN": 0.42, "HSE06": 0.41, "dielectric-dependent r²SCAN hybrid": 0.43}, {"member": "Frank partial of vacancy type (As core)", "note": "Its Fermi level is 58% of the way up the gap. Its record lists doubts.", "r²SCAN": 0.48, "HSE06": 0.48, "dielectric-dependent r²SCAN hybrid": 0.49}, {"member": "Frank partial of vacancy type (Ga core)", "r²SCAN": 0.52, "HSE06": 0.51, "dielectric-dependent r²SCAN hybrid": 0.53}, {"member": "Lomer edge dislocation (As core)", "note": "Its Fermi level is 47% of the way up the gap. In r²SCAN the clean cell would itself take up charge at that Fermi level, so the neutral line isn't the true reference there. Its record lists other doubts.", "r²SCAN": 0.41, "HSE06": 0.4, "dielectric-dependent r²SCAN hybrid": 0.41}, {"member": "Lomer edge dislocation (Ga core)", "note": "Its Fermi level is 47% of the way up the gap. In r²SCAN the clean cell would itself take up charge at that Fermi level, so the neutral line isn't the true reference there. Its record lists other doubts.", "r²SCAN": 0.76, "HSE06": 0.75, "dielectric-dependent r²SCAN hybrid": 0.77}, {"member": "perfect screw dislocation (glide set)", "r²SCAN": 0.35, "HSE06": 0.35, "dielectric-dependent r²SCAN hybrid": 0.36}, {"member": "perfect 60° dislocation (As core)", "r²SCAN": 0.38, "HSE06": 0.38, "dielectric-dependent r²SCAN hybrid": 0.39}, {"member": "perfect 60° dislocation (Ga core)", "r²SCAN": 0.56, "HSE06": 0.55, "dielectric-dependent r²SCAN hybrid": 0.57}], "agreement": {"margin": 0.03, "all methods": {"on_each_member's_sign": {"agree": 11, "disagree": 0}, "on_each_pair's_order": {"agree": 47, "disagree": 0, "too_close_to_tell": 8}}, "HSE06 against r²SCAN": {"on_each_member's_sign": {"agree": 11, "disagree": 0}, "on_each_pair's_order": {"agree": 47, "disagree": 0, "too_close_to_tell": 8}, "mean_difference": -0.00545, "mean_absolute_difference_as_percent_of_the_mean_size": 1.3, "mean_absolute_difference_in_changes_between_members_as_percent_of_their_mean_size": 3.2}, "dielectric-dependent r²SCAN hybrid against r²SCAN": {"on_each_member's_sign": {"agree": 11, "disagree": 0}, "on_each_pair's_order": {"agree": 49, "disagree": 0, "too_close_to_tell": 6}, "mean_difference": 0.00636, "mean_absolute_difference_as_percent_of_the_mean_size": 1.5, "mean_absolute_difference_in_changes_between_members_as_percent_of_their_mean_size": 3.0}}}]}